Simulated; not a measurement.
{"formula": "La3CTe", "space_group": "Pnma", "property": "magnetic moments under pressure", "method": {"name": "r²SCAN+rVV10, from cells of slightly less and more volume with the shape and atoms relaxed, at 0 K", "program": "dft", "known_error": "In our tests of r²SCAN on three strongly magnetic metals, the net moment's fall with pressure was within 12% of the measured one in two of them, but three times too small in YFe₂, and in 29 crystals whose d ln m/d ln V was 1 or more, another meta-GGA found no magnetic order in half, and typically differed by a factor of two in the rest."}, "notes": ["The values leave out spin–orbit coupling.", "The remaining notes are on the crystal's structure and ground state.", "r²SCAN+rVV10 can give a metal moments that are too large, or that the real one lacks, and can choose the wrong order."], "values": {"log_moment_slope_with_log_volume": 0.78, "hydrostatic_bulk_modulus_GPa": 53.7}, "structure": {"cell": {"a": 8.932, "b": 4.102, "c": 15.114}, "sites": [["La", "4c", 0.025, 0.25, 0.1004], ["La", "4c", 0.1803, 0.25, 0.5049], ["La", "4c", 0.2877, 0.25, 0.7977], ["C", "4c", 0.1645, 0.25, 0.9438], ["Te", "4c", 0.4212, 0.25, 0.1738]], "relaxed_in": "r²SCAN+rVV10", "starting_structure": "a calculated one from the Alexandria database"}, "ground_state": {"method": "r²SCAN+rVV10", "program": "dft", "energy_above_hull_meV_per_atom": 0, "magnetic_order": "ferromagnetic", "kind_of_order_is_decided_in_this_method": false}, "notes_on_the_results": {"notes": ["With 2% less and more volume (steps of 0.02 in ln V), and the shape and atoms relaxed, in the same magnetic order, the pressure changes by +1.12 and −1.03 GPa, which is a bulk modulus of 53.7 GPa. Each 1% of volume changes a by 0.41%, b by 0.26% and c by 0.33%.", "The integral of the spin density's size, which is 0.24 μB per atom, changes by −1.70% when squeezed and by +1.43% when stretched, so d ln m/d ln V is 0.78. The net moment changes by −0.001 and +0.001 μB per formula unit."]}, "run_times": {"this_property": ["r²SCAN+rVV10 relaxation in a fixed cell, 8 runs (20 atoms, 180 k-points, spin-polarised): from 3.4 min (3 steps) to 6.2 min (5 steps) on 16 vCPUs (Intel Xeon), summing to 40 min."]}}